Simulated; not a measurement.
{"formula": "Y4RuZn3", "space_group": "P4/mmm", "property": "relaxed structure and formation energy", "method": {"name": "r²SCAN", "program": "dft", "known_error": "On alloys and other crystals with few anions or none in our tests, it missed measured formation enthalpies by 0.05 eV per atom and volumes by 1.5% on average. Its competing phases and elements may have used any of our builds. Put on one zero, their energies agreed within 0.13 meV per atom in nine of ten, but about one magnetic run in fifty ended in another state."}, "notes": ["A learned potential took the relaxation's first steps, and DFT finished it. No distortion of lower symmetry was looked for, except any that an order of spins or orbitals brings, so the crystal may be unstable against one.", "The hull is built from a list of measured and predicted phases of these elements, in the same method. Most of those were relaxed by a learned potential and then loosely by DFT, which in a few left the potential's cell as it was.", "In our tests the cohesive energies of 22 transition metals missed by 0.4 eV per atom on average, and a compound carries its elements' errors in proportion.", "The states at the Fermi level are averaged over about 0.1 eV.", "A label such as Y1 counts that element's sites, in the structure's order.", "The formation energy is relative to hcp Y (ferromagnetic in r²SCAN, unlike the real metal; the moments lower that metal by about 40 meV per Y atom), hcp Ru and hcp Zn."], "values": {"formation_energy_eV_per_atom": -0.392, "energy_above_hull_meV_per_atom": 11, "cohesive_energy_eV_per_atom": 3.79, "band_gap_eV": 0.0, "states_at_fermi_level_per_eV_per_atom": 0.73, "unenhanced_sommerfeld_coefficient_mJ_per_K2_per_mol_of_atoms": 1.73, "density_g_per_cm3": 6.19, "volume_Å3_per_atom": 21.88, "magnetic_order": "none", "dimensions_of_bonding": 3, "is_polar": false, "nearest_neighbours_Å": {"Y–Ru": 2.97, "Y–Zn": 3.06}, "neighbours": {"Y1": "4 Ru at 2.97 Å, 4 Zn at 3.11 Å and 6 Y (1 at 3.24, 4 at 3.51 and 1 at 3.67 Å)", "Y2": "8 Zn (4 at 3.06 and 4 at 3.08 Å) and 6 Y (4 at 3.51, 1 at 3.63 and 1 at 3.67 Å)", "Ru": "8 Y at 2.97 Å, 2 Zn at 3.50 Å and 4 Ru at 3.51 Å", "Zn1": "8 Y at 3.08 Å", "Zn2": "8 Y (4 at 3.06 and 4 at 3.11 Å), 1 Ru at 3.50 Å and 5 Zn (4 at 3.51 and 1 at 3.60 Å)"}, "lowest_mixture_of_other_formulas": [{"formula": "Y6RuZn5", "space_group": "Cmmm", "share_of_atoms": 0.5, "formation_energy_eV_per_atom": -0.405, "structure_is_from": "Alexandria"}, {"formula": "Y3RuZn2", "space_group": "Cmmm", "share_of_atoms": 0.5, "formation_energy_eV_per_atom": -0.401, "structure_is_by_analogy": true}], "energy_above_that_mixture_meV_per_atom": 11}, "structure": {"cell": {"a": 3.511, "c": 14.205}, "sites": [["Y", "2g", 0, 0, 0.1142], ["Y", "2g", 0, 0, 0.3722], ["Ru", "1c", 0.5, 0.5, 0], ["Zn", "1d", 0.5, 0.5, 0.5], ["Zn", "2h", 0.5, 0.5, 0.2465]], "relaxed_in": "r²SCAN", "before_relaxation": {"source": "a calculated one from the Alexandria database", "space_group": "P4/mmm", "cell": {"a": 3.526, "c": 14.281}, "sites": [["Y", "2g", 0, 0, 0.1148], ["Y", "2g", 0, 0, 0.3728], ["Ru", "1c", 0.5, 0.5, 0], ["Zn", "1d", 0.5, 0.5, 0.5], ["Zn", "2h", 0.5, 0.5, 0.2475]]}}, "notes_on_the_results": {"notes": ["Another structure of this formula, one built by analogy with a form of Y₄RuRh₃, in space group Pmmm, lies 1 meV per atom below the crystal, which counts as a tie, and has nearly the same volume.", "No lower state came from starting with parallel or opposed spins."]}, "run_times": {"relaxation_and_ground_state": ["The learned potential PET-MAD, first guess at the structure, which DFT may not use (8 atoms): 15 s on 4 vCPUs (Intel Xeon).", "r²SCAN single point, 17 runs: from 7 s (8 atoms, 196 k-points, light settings) to 69 s (16 atoms, 98 k-points, spin-polarised, light settings) on 4 vCPUs (Intel Xeon), summing to 7.5 min.", "r²SCAN single point, 2 runs (16 atoms, spin-polarised, light settings): 10 s (100 k-points) and 15 s (128 k-points) on 16 vCPUs (AMD EPYC).", "r²SCAN relaxation (8 atoms, 256 k-points, 4 steps): 15 s on 4 vCPUs (Intel Xeon).", "r²SCAN single point with band energies (8 atoms, 256 k-points, bands at 141 k-points): 7 s on 16 vCPUs (AMD EPYC).", "Together these used 40 vCPU-minutes."]}}